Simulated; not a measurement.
{"material": "amorphous Si₆₈Mg₃₂ oxynitride with 40% N", "nominal_atomic_percent": {"Mg": 13.33, "N": 23.33, "O": 35.0, "Si": 28.33}, "how_its_cells_were_made": "The learned potential PET-MAD-S 1.6 cooled 6 melts of about 101 atoms (starting temperature 3700 to 4200 K) at 82 to 92 K/ps, with its pressure corrected to DFT's, to 45% of their starting temperature, and then to 300 K in a few ps. VASP, in r²SCAN+rVV10 without spin, then relaxed each glass's atoms and volume at 0 K. Springs kept the hot anions from pairing. So fast a quench leaves more disorder than a real glass has, and the composition may really crystallise or unmix.", "cells": 6, "density": {"method": "The volume that VASP's r²SCAN+rVV10 gave after the learned potential's quench.", "known_error": "It was 4% from the measured density (root mean square) in 45 oxide glasses and dense films.", "g_per_cm3": 2.8}, "thermal_conductivity": {"method": "Calculated by the harmonic theory of Allen and Feldman, in r²SCAN+rVV10 without spin, by our plane-wave PAW DFT code. That relaxed each cell's atoms again at its volume, to 0.003 eV/Å, and found its force constants by perturbation theory, at 500 eV and Γ. They were interpolated to 4×4×4 wavevectors, with the long-ranged forces of the Born charges. A mode's diffusivity sums its couplings to the others by the heat flux, and we gave that sum's delta function a Gaussian's standard deviation of 1.5 to 1.6 meV, which is four spacings of the lower half of the modes. The modes have Bose–Einstein statistics, and the structure is frozen at every temperature. Anharmonicity, the long free paths of sound waves, any electrons' heat and a film's interfaces are left out.", "known_error": "It usually reads low, and it failed its check on films. For about 55 bulk oxide glasses at room temperature, it gave a median 0.8 of the measured value, and 0.65 to 1.1 for eight in ten. About a quarter of those were measured as diffusivities, which we multiplied by our own heat capacities. For 19 oxide and nitride films the median was 0.8 too, but that range was 0.5 to 1.6, and it predicted the changes between one laboratory's films no better than assuming none. In–Zn and In–Ga–Zn oxides read 0.45 to 0.75, and no oxide of Hf or Zr could be checked. Other temperatures are nearly unchecked, and the cold values can be much lower still, as Si₃N₄'s was at 100 K.", "numerical_tests": "In tests on three to fourteen oxide cells each, other k-points, a higher cutoff or HSE06 moved the value at 300 K by under 2%. Twice the atoms moved Al₂O₃'s by 2%, and SiO₂'s by −1 ± 8%. VASP's force constants, with our own sum, agreed within 3% in two cells.", "cautions": ["Some of these results are doubtful; see the notes after them."], "at_300_k_w_per_m_k": 1.16, "its_standard_error_over_the_cells": 0.03, "by_cell_at_300_k_w_per_m_k": {"1": 1.09, "2": 1.11, "3": 1.14, "4": 1.27, "5": 1.14, "6": 1.18}, "thermal_diffusivity_at_300_k_mm2_per_s": 0.542, "by_temperature_w_per_m_k": {"100 K": 0.491, "150 K": 0.746, "200 K": 0.929, "250 K": 1.06, "300 K": 1.16, "400 K": 1.28, "500 K": 1.36, "600 K": 1.41}, "notes_on_the_results": {"cautions": ["In cell 4, halving or doubling the Gaussian changes the value at 100 K by 11%."]}}, "minimum_thermal_conductivity": {"method": "Cahill and Pohl's formula, for comparison, with the speeds of sound from Voigt's averages of VASP's r²SCAN+rVV10 elastic constants. For those a learned potential proposed how the ions follow a strain.", "known_error": "For about 75 oxides and nitrides, the value at 300 K was a median 1.0 times the measured one, and 0.7 to 1.6 for eight in ten. Such cells' Young's moduli average about a fifth under the measured ones, so the speeds are probably a tenth low.", "longitudinal_and_transverse_speeds_km_per_s": [7.82, 4.46], "at_300_k_w_per_m_k": 1.4, "at_high_temperature_w_per_m_k": 1.8}, "thermodynamics": {"method": "Our harmonic sums over the same r²SCAN+rVV10 modes of our DFT code, at constant volume.", "known_error": "They weren't checked against measurements. They leave out anharmonicity, expansion, the glass transition and the configurational entropy.", "heat_capacity_j_per_g_k": {"100 K": 0.235, "150 K": 0.402, "200 K": 0.545, "250 K": 0.664, "300 K": 0.762, "400 K": 0.904, "500 K": 0.997, "600 K": 1.06}, "vibrational_entropy_at_300_k_j_per_k_and_mole_of_atoms": 13.1, "zero_point_energy_mev_per_atom": 98.8}, "vibrations": {"method": "Our sums over the same harmonic r²SCAN+rVV10 modes and Allen–Feldman diffusivities of our DFT code, with the cells pooled. A participation ratio is 1 where all atoms share a mode's energy equally.", "known_error": "They weren't checked against measurements. In four cells of various glasses, VASP's wavenumbers agreed within about 5 cm⁻¹ (root mean square). So small a cell describes the lowest band poorly, and overstates a localised mode's participation ratio.", "columns": ["per cent of the modes", "their mean diffusivity in mm²/s", "per cent of the conductivity at 300 K", "their mean participation ratio at Γ", "per cent of the infrared intensity at Γ, by the Born charges of every cell"], "by_wavenumber_per_cm": {"0 to 100": [2.7, 1.244, 10.2, 0.28, 0.2], "100 to 200": [11.2, 0.748, 24.0, 0.41, 1.7], "200 to 300": [14.3, 0.638, 24.5, 0.42, 3.2], "300 to 400": [13.9, 0.556, 18.5, 0.47, 5.5], "400 to 500": [12.1, 0.442, 11.2, 0.46, 9.0], "500 to 600": [9.0, 0.318, 5.0, 0.39, 7.1], "600 to 700": [6.8, 0.233, 2.2, 0.29, 5.9], "700 to 800": [6.6, 0.198, 1.5, 0.25, 9.8], "800 to 900": [6.5, 0.169, 1.0, 0.18, 17.2], "900 to 1000": [7.1, 0.2, 1.0, 0.18, 20.1], "1000 to 1100": [5.6, 0.227, 0.6, 0.15, 11.9], "1100 to 1200": [3.2, 0.214, 0.3, 0.08, 6.4], "1200 to 1300": [1.0, 0.122, 0.0, 0.04, 2.0]}}, "dielectric_response": {"method": "Perturbation theory in r²SCAN+rVV10 by our DFT code, on a shifted 2×2×2 mesh, with the ions' part from the harmonic modes at Γ. One soft mode can dominate that part in a cell, so these are medians over every cell.", "known_error": "These weren't themselves checked against measurements. In 356 oxide cells both constants were a median 2% above those of a method in VASP, whose static constant erred by about 25% against measured oxides. That one was 1.6 to 1.8 times too high for five of nine films with much La or Zr, and only 0.4 to 0.6 of the four highest measured constants, those of Nb₂O₅, SrTa₂O₆, LaLuO₃ and a bismuth borate.", "electronic_dielectric_constant": 3.07, "static_dielectric_constant": 7.9, "mean_born_charges_e": {"Mg": 2.08, "N": -2.19, "O": -1.86, "Si": 3.13}}, "run_times": ["r²SCAN+rVV10 relaxation, perturbation theory with a field and Allen–Feldman sums in our DFT code, 6 runs (96 to 103 atoms): 316 to 465 s each on 16 vCPUs (AMD EPYC)."]}